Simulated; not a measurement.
{"formula": "Cs3LaU2O9", "space_group": "P-3m1", "property": "band gap", "method": {"name": "HSE06, without phonons or spin–orbit coupling, but for the values that name the coupling", "program": "dft", "known_error": "In our three tests on gaps that end in an empty f level, HSE06 without spin–orbit coupling lay 0 to 1.1 eV above the measured optical gap."}, "notes": ["The change that spin–orbit coupling makes to the gap is from HSE06 made self-consistent with it."], "values": {"band_gap_eV": 3.62, "gap_type": "indirect", "valence_top_at": "Γ", "conduction_bottom_at": "A", "least_direct_gap_eV": 3.65, "least_direct_gap_at": "Γ", "band_gap_with_spin_orbit_eV": 2.97, "gap_type_with_spin_orbit": "indirect, but nearly direct", "least_direct_gap_with_spin_orbit_eV": 2.99}, "structure": {"cell": {"a": 6.305, "c": 7.726}, "sites": [["Cs", "1a", 0, 0, 0], ["Cs", "2d", "1/3", "2/3", 0.3381], ["La", "1b", 0, 0, 0.5], ["U", "2d", "1/3", "2/3", 0.8408], ["O", "3e", 0.5, 0, 0], ["O", "6i", 0.1814, 0.8186, 0.688]], "relaxed_in": "r²SCAN", "starting_structure": "a calculated one from the Alexandria database"}, "ground_state": {"method": "r²SCAN", "program": "dft", "energy_above_hull_meV_per_atom": 60, "band_gap_eV": 2.05, "band_gap_with_spin_orbit_eV": 1.49, "magnetic_order": "none"}, "run_times": {"this_property": ["HSE06 single point with band energies (15 atoms, 36 k-points, bands at 4 k-points): 1.8 min on 16 vCPUs (Intel Xeon).", "HSE06 single point (15 atoms, 18 k-points): 34 s on 16 vCPUs (Intel Xeon).", "HSE06+SOC single point (15 atoms, 18 k-points): 5.6 min on 16 vCPUs (Intel Xeon).", "Together these used 2.1 vCPU-hours."]}}